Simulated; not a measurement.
{"fragment": "Cp", "formula": "C5H5", "abbreviations": {"Cp": "cyclopentadienyl, C5H5"}, "face": "Cu(111)", "about": "Part of a network of reactions for the thermal atomic layer deposition of Cu on itself. The slab was cut from the crystal at rev-vdW-DF2's lattice (a = 3.608 Å), and is 6.2 Å thick, with its lowest 50% of atoms held. In rev-vdW-DF2's tests of this slab with Cl, CO and an adatom, a finer k-mesh than the energies' moved an energy of adsorption by up to 0.02 eV (1.4%), a wider cell (where the site was the same) by 0.03 eV (2.2%), and more held layers by 0.04 eV (3.0%), where the percentages are of those energies' mean size.", "method": "Plane-wave PAW DFT. rev-vdW-DF2 made the structures and vibrations, from starts that learned potentials proposed, and r²SCAN+rVV10, optB88-vdW and RPBE are single points on those structures. optB88-vdW is close kin to rev-vdW-DF2, so their agreement shows little, and RPBE has no dispersion, so it binds large fragments too weakly. A star marks what is adsorbed. Each fragment is alone in its cell on a clean face, where a film that grows is crowded and rough. Energies are electronic, with no zero-point energy unless they say so. The slab is Cu64, with its lowest 32 atoms held, in a cell of 0.90 nm² by 22.5 Å, with a dipole correction. Its k-mesh is 2×2 shifted for structures and 4×4 shifted for energies, which are extrapolated from a Gaussian smearing of 0.2 eV. Each energy had a search for lower electronic states. rev-vdW-DF2's also tested for a magnet, and the other methods have spin only where it found one. Free molecules and solids were relaxed in rev-vdW-DF2 too, in cells and meshes of their own, and each method has one cutoff for them and the slab. Atoms count as bonded within 1.22 times the sum of their covalent radii plus 0.1 Å, and hollows of different stacking aren't told apart. Wavenumbers are with the slab held still, so by the reduced mass the stretch of a bond to one of its atoms is too low, by up to about half where that atom is much the lighter.", "search": "The learned potential PET-MAD relaxed 112 starts, which were made by docking it at random sites. It then tried 96 changes to the lowest. Another learned potential relaxed 144 more starts. DFT relaxed 1 of the proposed structures.", "known_errors": ["Against 9 binding energies of H, O and small molecules on Ru, Rh and Ir, derived from measurements, the mean absolute error was 0.33 eV (29% of the mean size) in rev-vdW-DF2, 0.49 (43%) in r²SCAN+rVV10, 0.33 (29%) in optB88-vdW and 0.29 (25%) in RPBE. In rev-vdW-DF2, all of them were too strong. RPBE's error is mostly that of NH₃ and two alkanes, which it binds too weakly or not at all. In rev-vdW-DF2, 7 differences between them of over 0.2 eV (0.61 on average) were 25% off, and 100% had the right sign. So rev-vdW-DF2 missed our pass mark (0.2 eV and 25%, with differences under 50% off and 85% right in sign). Trends between faces are barely tested. No measured case had a halogen, a precursor or a large ligand, or was on Mo or a compound.", "A random 75 early fragments were searched again, about three times as hard and from another seed. In rev-vdW-DF2 that found a state over 0.1 eV lower (3% of a mean formation energy) in 6 of them, by at most 0.8 eV. The larger ones among them had had about 50 to 65 starts on PET-MAD, where later ones have 112."], "formation_energy_eV": {"reaction": "5 CH4(g) → (Cp)* + 7.5 H2(g)", "rev-vdW-DF2": 5.21, "r²SCAN+rVV10": 5.57, "optB88-vdW": 5.2, "RPBE": 6.96, "range": "1.76 eV, 31% of their mean size (0.37 eV without RPBE)", "signs": "agree"}, "in_rev-vdW-DF2": {"bonded": "C to 1 Cu (×3)", "bonds_to_the_slab_Å": {"C3–Cu(s)": [2.18], "C7–Cu(s)": [2.25], "C9–Cu(s)": [2.24]}, "own_bonds_Å": {"C1–C3": 1.43, "C3–C5": 1.44, "C5–C7": 1.42, "C1–C9": 1.42, "C7–C9": 1.45}, "bader_charge_e": -0.28, "bader_charges_e": {"C1": -0.1, "C3": -0.13, "C5": -0.1, "C7": -0.12, "C9": -0.12}, "work_function_eV": {"clean": 5.02, "with_it": 4.28}, "d_band_centre_of_the_bonded_atoms_when_clean_eV": -2.44, "largest_move_of_a_slab_atom_Å": 0.12, "wavenumbers_cm-1": "39 54 72 190 209 226 573 576 697 730 742 795 799 836 838 964 981 1029 1031 1069 1228 1309 1312 1374 1388 3089 3093 3108 3110 3120", "structure_Å": "C1 0.00 0.00 2.24; H2 1.01 -0.37 2.42; C3 -1.18 -0.81 2.21; H4 -1.21 -1.87 2.49; C5 -2.31 0.08 2.24; H6 -3.34 -0.23 2.43; C7 -1.84 1.41 2.25; H8 -2.43 2.29 2.50; C9 -0.39 1.37 2.24; H10 0.26 2.21 2.49; Cu(s) -1.13 -1.16 0.06; Cu(s) -2.46 1.14 0.10; Cu(s) 0.19 1.14 0.09"}, "run_times": ["a search for a fragment's poses with the learned potential PET-MAD (74 atoms): 394 s on 16 vCPUs (Intel Xeon).", "relaxations with a learned potential, and not DFT (74 atoms): 22 s on one shared H100.", "rev-vdW-DF2 relaxation of a slab, 2 runs (64 to 74 atoms): 33 to 387 s each on 16 vCPUs (AMD EPYC, Intel Xeon).", "rev-vdW-DF2 single point on a slab, with a search for lower electronic states, 3 runs (64 to 74 atoms): 61 to 360 s each on 16 vCPUs (AMD EPYC, Intel Xeon).", "r²SCAN+rVV10 single point on a slab, with a search for lower electronic states, 2 runs (64 to 74 atoms): 156 to 323 s each on 16 vCPUs (AMD EPYC, Intel Xeon).", "optB88-vdW single point on a slab, with a search for lower electronic states, 2 runs (64 to 74 atoms): 51 to 111 s each on 16 vCPUs (AMD EPYC, Intel Xeon).", "RPBE single point on a slab, with a search for lower electronic states, 2 runs (64 to 74 atoms): 42 to 93 s each on 16 vCPUs (AMD EPYC, Intel Xeon).", "rev-vdW-DF2 force constants of an adsorbate by finite differences in the DFT code, 2 runs (74 atoms): 499 to 1,017 s each on 16 vCPUs (AMD EPYC, Intel Xeon)."]}